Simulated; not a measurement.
{"formula": "Rb2PbBr6", "space_group": "Fm-3m", "property": "band gap", "method": {"name": "HSE06, without phonons or spin–orbit coupling, but for the values that name the coupling", "program": "dft", "known_error": "In our tests on 27 semiconductors to which it gave under 1 eV, HSE06 missed the measured gap by 0.2 eV on average."}, "notes": ["The change that spin–orbit coupling makes to the gap is from HSE06 made self-consistent with it.", "In our tests on 16 gaps under 4 eV, HSE06 with the coupling was 0.2 eV narrower than measured on average, and it can be 1 eV narrower in an ionic crystal."], "values": {"band_gap_eV": 0.99, "gap_type": "direct", "valence_top_at": "Γ", "conduction_bottom_at": "Γ", "least_direct_gap_eV": 0.99, "band_gap_with_spin_orbit_eV": 0.92, "least_direct_gap_with_spin_orbit_eV": 0.92}, "structure": {"cell": {"a": 10.7}, "sites": [["Rb", "8c", 0.25, 0.25, 0.25], ["Pb", "4a", 0, 0, 0], ["Br", "24e", 0.2526, 0, 0]], "relaxed_in": "r²SCAN+rVV10", "starting_structure": "a calculated one from the Alexandria database"}, "ground_state": {"method": "r²SCAN+rVV10", "program": "dft", "energy_above_hull_meV_per_atom": 32, "band_gap_eV": 0.36, "band_gap_with_spin_orbit_eV": 0.33, "magnetic_order": "none"}, "notes_on_the_results": {"notes": ["The coupling changes the ground state's gap by at most a third, and on average narrows its direct gaps by under a third of the least one, so the bands are taken not to be inverted by it."]}, "run_times": {"this_property": ["HSE06 single point (9 atoms, 4×4×4 k-mesh): 20 s on 16 vCPUs (Intel Xeon).", "HSE06 single point with band energies (9 atoms, 3×3×3 k-mesh, bands at 3 k-points): 14 s on 16 vCPUs (Intel Xeon).", "HSE06+SOC single point (9 atoms, 4×4×4 k-mesh): 2.0 min on 16 vCPUs (Intel Xeon).", "Together these used 42 vCPU-minutes."]}}